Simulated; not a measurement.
{"material": "amorphous Fe₇₈B₁₂Zr₁₀", "nominal_atomic_percent": {"B": 12.0, "Fe": 78.0, "Zr": 10.0}, "how_its_cells_were_made": "The learned potential PET-OMat-S 1.0 cooled 4 melts of about 100 atoms (starting temperature 2700 to 3400 K) at 73 to 93 K/ps, with its pressure corrected to DFT's, to 45% of their starting temperature, and then to 300 K in a few ps. VASP, in r²SCAN at one k-point, with collinear spin from a ferromagnetic start, then relaxed each glass's atoms and volume at 0 K. So fast a quench leaves more disorder than a real glass has, and the composition may really crystallise or unmix.", "cell": "Number 4 of 4. One cell's values scatter about the glass's.", "atoms_in_the_cell": {"B": 12, "Fe": 78, "Zr": 10}, "structure": {"method": "A learned potential's quench, relaxed in r²SCAN by VASP.", "cubic_cell_side_angstrom": 10.681, "positions_angstrom": {"B": [[1.31, 1.03, 0.89], [6.76, 5.0, 9.16], [2.85, 5.49, 8.17], [5.32, 6.19, 6.47], [9.82, 7.28, 0.04], [4.11, 0.72, 7.29], [3.35, 3.85, 7.4], [0.08, 7.45, 6.11], [3.82, 8.61, 10.2], [4.63, 9.78, 6.98], [6.4, 2.11, 2.66], [4.85, 5.6, 1.31]], "Fe": [[2.9, 3.94, 9.55], [3.09, 4.0, 4.73], [6.05, 6.57, 2.76], [7.72, 3.94, 0.03], [3.83, 10.28, 8.99], [2.46, 1.79, 8.24], [4.22, 10.67, 4.92], [8.67, 1.83, 9.68], [5.15, 3.65, 6.32], [4.66, 2.4, 8.36], [2.04, 8.56, 9.16], [9.96, 3.79, 0.61], [4.98, 2.43, 4.22], [5.81, 8.5, 9.72], [2.79, 5.34, 1.07], [5.46, 9.03, 3.38], [3.09, 9.27, 3.08], [0.25, 9.41, 6.89], [1.3, 4.08, 7.31], [0.63, 2.48, 9.74], [9.51, 3.78, 8.49], [7.28, 3.2, 4.47], [0.9, 2.92, 4.83], [9.34, 0.04, 3.23], [8.84, 10.56, 5.86], [9.5, 10.26, 8.85], [9.95, 0.58, 0.68], [10.14, 8.63, 4.45], [1.74, 7.07, 7.32], [0.27, 8.93, 0.08], [7.14, 10.68, 2.15], [9.38, 1.9, 4.63], [6.46, 6.9, 8.2], [7.81, 10.38, 0.02], [4.15, 3.67, 2.26], [5.18, 4.1, 10.47], [2.73, 10.02, 0.79], [4.88, 0.72, 2.53], [7.0, 0.75, 4.31], [8.56, 6.09, 1.04], [0.73, 0.13, 4.8], [6.34, 9.53, 5.87], [3.02, 1.98, 5.99], [5.56, 5.0, 4.44], [9.25, 6.36, 5.15], [7.81, 8.99, 4.01], [4.92, 5.09, 8.23], [6.32, 1.91, 0.48], [6.55, 4.24, 2.16], [8.06, 2.18, 6.74], [3.4, 5.79, 6.21], [8.38, 2.13, 1.87], [8.26, 6.84, 3.2], [1.62, 3.2, 1.03], [1.79, 8.29, 5.04], [4.15, 7.83, 7.9], [9.77, 3.9, 5.97], [0.98, 5.64, 5.12], [2.48, 10.08, 6.91], [4.56, 7.79, 1.26], [3.79, 6.46, 9.91], [6.82, 3.01, 8.62], [4.21, 8.16, 5.53], [10.39, 7.88, 8.7], [9.18, 8.79, 1.72], [1.23, 0.11, 9.5], [6.37, 6.29, 0.04], [5.2, 10.13, 0.59], [6.92, 8.34, 1.39], [10.21, 5.83, 7.33], [6.51, 7.21, 5.13], [5.83, 1.33, 6.27], [0.81, 9.91, 2.3], [8.17, 8.21, 9.89], [0.08, 1.92, 2.54], [2.28, 7.74, 0.85], [1.51, 4.39, 2.95], [8.65, 5.99, 9.28]], "Zr": [[2.54, 1.49, 3.16], [3.59, 1.7, 0.11], [0.86, 5.69, 9.83], [0.32, 6.88, 2.38], [6.57, 0.15, 8.49], [7.52, 5.0, 6.72], [9.44, 4.35, 3.28], [8.42, 8.16, 7.01], [0.06, 1.51, 7.18], [3.41, 6.46, 3.44]]}}, "density": {"method": "The volume that VASP's r²SCAN gave after the learned potential's quench.", "known_error": "Against 31 measured amorphous metals it was 3% high on average, and its root-mean-square error in a change was 9%.", "g_per_cm3": 7.36}}